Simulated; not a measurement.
{"formula": "K3AuO", "space_group": "Pm-3m", "property": "band gap under pressure", "method": {"name": "r²SCAN+rVV10, from cells of slightly less and more volume with the shape and atoms relaxed, at 0 K", "program": "dft", "known_error": "In our tests of r²SCAN on nine mostly stiff crystals without moments, the gap's dE/d ln V was on average 1.0 eV from the measured one and its dE/dP 7 meV per GPa, though a soft crystal's error per GPa can be many times that."}, "notes": ["The slopes leave out spin–orbit coupling, which can change them."], "caution": "Some of these results are doubtful; see the notes after them.", "values": {"gap_slope_with_pressure_meV_per_GPa": -46.4, "gap_slope_with_log_volume_eV": 1.09, "least_direct_gap_slope_with_log_volume_eV": 0.88, "hydrostatic_bulk_modulus_GPa": 23.5}, "structure": {"cell": {"a": 5.177}, "sites": [["K", "3c", 0, 0.5, 0.5], ["Au", "1a", 0, 0, 0], ["O", "1b", 0.5, 0.5, 0.5]], "relaxed_in": "r²SCAN+rVV10", "starting_structure": "a measured one from the Crystallography Open Database"}, "ground_state": {"method": "r²SCAN+rVV10", "program": "dft", "energy_above_hull_meV_per_atom": 31, "band_gap_eV": 0.64, "band_gap_with_spin_orbit_eV": 0.58, "magnetic_order": "none"}, "notes_on_the_results": {"notes": ["With 2% less and more volume (steps of 0.02 in ln V), and the shape and atoms relaxed, the pressure changes by +0.49 and −0.45 GPa, which is a bulk modulus of 23.5 GPa.", "The r²SCAN+rVV10 gap changes by −23 meV when squeezed and by +21 meV when stretched, so dE/d ln V is 1.09 eV and dE/dP is −46.4 meV per GPa.", "The least direct gap changes by −18 meV when squeezed and by +17 meV when stretched, so its dE/d ln V is 0.88 eV and its dE/dP is −37.5 meV per GPa.", "A slope of under 1 eV in the volume is within the method's error, so even its sign is unsure.", "The remaining notes are on the crystal's structure and ground state.", "Learned potentials relaxed some other structures of this formula and put them higher, and DFT didn't calculate them, so one may still be lower.", "In our tests on compounds of Rh, Ir, Pd, Pt or Au with oxygen or a halogen, so narrow a gap in r²SCAN+rVV10 was typically 45 to 65% narrower than HSE06's, which may itself be too wide."]}, "run_times": {"this_property": ["r²SCAN+rVV10 relaxation in a fixed cell, 3 runs (5 atoms, 7×7×7 k-mesh, 1 step): 8 to 10 s each on 4 vCPUs (AMD EPYC), summing to 28 s.", "r²SCAN+rVV10 single point with band energies, 3 runs (5 atoms, 256 k-points, bands at 15 k-points): 6 to 8 s each on 4 vCPUs (AMD EPYC), summing to 21 s.", "Together these used 3.3 vCPU-minutes."]}}